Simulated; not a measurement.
{"formula": "Ca3In2Si3O12", "space_group": "Ia-3d", "property": "point defect", "of": {"defect": "Ca vacancy"}, "method": {"name": "DD-RSH-CAM supercell at one k-point, with the atoms held where r²SCAN left them after a search in PBEsol, and corrected for its size", "program": "VASP 6.6.1, with our DFT code for the band gap and the permittivities, and pydefect 0.10.1 for the correction"}, "notes": ["At a charge of 0 or above, the vacancy's holes can bond the anions around it in many ways. So further starting structures brought those anions together, or moved one towards the empty site. The most promising new structures, if any, were also relaxed in r²SCAN, and count where it finds them clearly lower. A still lower one isn't ruled out.", "In our tests on nine oxides of Zn, Cd or main-group metals, DD-RSH-CAM's gap was always wider than the measured one, by 0.7 eV on average. So this gap may be too wide, and levels may lie nearer one edge or both than is given.", "The remaining notes are on the crystal's structure and ground state.", "The gap in r²SCAN is typically 20 to 30% too narrow, by our tests."], "caution": "Some of these results are doubtful; see the notes after them.", "structure": {"cell": {"a": 12.331}, "sites": [["Ca", "24c", 0.125, 0, 0.25], ["In", "16a", 0, 0, 0], ["Si", "24d", 0.375, 0, 0.25], ["O", "96h", 0.0404, 0.0528, 0.6611]], "relaxed_in": "r²SCAN", "starting_structure": "a calculated one from the Materials Project"}, "values": {"host_band_gap_eV": 7.53, "stable_charges": [0, -1, -2], "further_charges_may_be_stable": true, "transition_levels": [{"charges": "0/-1", "above_valence_band_eV": null, "below_conduction_band_eV": null}, {"charges": "-1/-2", "above_valence_band_eV": 2.93, "below_conduction_band_eV": 4.6}]}, "ground_state": {"method": "r²SCAN", "program": "our DFT code", "energy_above_hull_meV_per_atom": 0, "magnetic_order": "none"}, "notes_on_the_results": {"notes": ["Charges from +4 to −2 were calculated, in a supercell of 80 atoms whose images lie 10.7 Å apart. There, at one mean-value k-point, away from Γ, VASP relaxed 40 defect structures with PBEsol, and then, with r²SCAN, the best at each charge that the defect held. A relaxation stops, often at its first step in the second functional, once it is predicted to gain under 4 meV more in the first or 8 meV in the second, and that gain is counted. One that runs out of steps may have up to 50 meV left. The size correction (after Kumagai and Oba) uses a static permittivity of 9.6.", "VASP then ran DD-RSH-CAM on three of the defect's structures and on the perfect cell, with the atoms held. Those are the states that were stable in r²SCAN or might become so, and the hybrid hasn't tested any other charge. The valence-band top is the perfect cell's highest level, moved by r²SCAN's step from its k-point to the true top, and the gap of 7.5 eV is DD-RSH-CAM's by our DFT code. DD-RSH-CAM's share of exact exchange falls from 100% at short range to 31% at long range, which is the inverse of the crystal's electronic permittivity, and is half way between at 0.3 Å.", "As the Fermi level rises through the gap, the defect's charge goes from 0 to −1, then −2. (0/−1) isn't settled: at a charge of 0, a further hole may well be held like the one before it, but this method can't show by how much. (−1/−2) lies 2.93 eV above the valence-band top and 4.60 eV below the conduction-band bottom. It isn't known whether the defect can turn positive.", "Counting from the valence-band top, the study from r²SCAN's energies, in HSE06's gap of 5.7 eV, has (0/−1) not settled; (−1/−2) at 2.20 eV. That puts (−1/−2) 3.47 eV below HSE06's conduction-band bottom. That study's energy at a charge of −1 isn't plain r²SCAN's, whose self-interaction tends to spread a carrier. The trapped hole's energy is taken from its orbital, as calculated in the same structure without that carrier.", "At a charge of −2, its 8 nearest O (at first 2.41 to 2.52 Å away) move about 0.15 Å outwards. At a charge of −1, with one unpaired electron and 77% of the atoms' spin on one O, its 8 nearest O (at first 2.41 to 2.52 Å away) move about 0.1 Å outwards.", "At a charge of −1, DD-RSH-CAM leaves a force of 1.7 eV/Å, net of any in the perfect cell, on an atom, so that state might gain up to some tenths of an eV by relaxing. With self-interaction taken out, the study in r²SCAN traps a hole 2.20 eV from the valence-band top, at a charge of −1. Methods can differ by half an eV or more on such a carrier, even on one structure.", "The study in r²SCAN has these doubts, which the hybrid hasn't tested. With the Fermi level at the valence-band top, In on Ca's site and a distant vacancy of In together cost 2.3 eV less, so there this vacancy may turn into such a pair."], "on_the_method": {"known_error": "This sort of defect wasn't checked systematically, but donors' levels deeper than 0.1 eV were 0.4 eV from measured ones on average, and anion vacancies' 0.2 eV."}}, "run_times": {"this_property": ["Our DFT code, r²SCAN DFPT permittivity and Born charges with their ground state (80 atoms, 3×3×3 k-mesh, further k-points of its own for the field's response): 98 s on 16 vCPUs (AMD EPYC).", "Our DFT code, RPA@r²SCAN dielectric matrix at one q-point with its ground state (80 atoms, 1 k-point, 3,911 empty bands, 100 eV screening cutoff): 5.0 min on 16 vCPUs (AMD EPYC).", "Our DFT code, DD-RSH-CAM single point (80 atoms, 2×2×2 k-mesh): 3.7 min on 32 vCPUs (AMD EPYC).", "Our DFT code, r²SCAN single point (80 atoms, 3×3×3 k-mesh): 11 s on 16 vCPUs (AMD EPYC).", "Our DFT code, HSE06 single point (80 atoms, 2×2×2 k-mesh): 2.9 min on 32 vCPUs (AMD EPYC).", "Our DFT code, r²SCAN single point with band energies (80 atoms, 3×3×3 k-mesh, bands at 4 k-points): 12 s on 16 vCPUs (AMD EPYC).", "Our DFT code, r²SCAN DFPT Γ-point phonons, permittivity and Born charges with their ground state (80 atoms, 3×3×3 k-mesh, further k-points of its own for the field's response): 5.4 min on 16 vCPUs (AMD EPYC).", "pydefect, finite-size charge corrections, 47 runs: 2 to 3 s each on 4 vCPUs, summing to 1.8 min.", "Its runs, timed or not, include those on the perfect crystal, and the semilocal search for the defect's structures."]}}